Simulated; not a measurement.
{"formula": "MgWO4", "space_group": "P2/c", "property": "barrier to an ion's migration", "of": {"ion": "O", "charge": -2, "mechanism": "vacancy", "path": "the easiest that leads in all three directions"}, "method": {"name": "r²SCAN in a supercell, on paths from nudged elastic bands in the learned potential PET-MAD", "program": "The DFT code, with UPET 0.3.1 and ASE 3.30 for the paths", "known_error": "For doubly charged ions in crystals without moments we have compared only four barriers with measurements, which plain r²SCAN missed by 0.1 to 0.3 eV, three of them too low; the highest of those barriers is about 2.7 eV."}, "notes": ["The barrier is the least energy, above the lowest form of one isolated vacancy, at which the hops that were found join into one network in three directions. The energy to make the vacancy, its binding to other defects, and zero-point motion are left out.", "The supercell has 48 atoms and repeats every 8.8 Å, with the crystal's lattice held. The vacancy is made by removing O²⁻, against a uniform background charge, so no polaron goes with it.", "The potential's own values come from structures that the learned potential PET-MAD relaxed and DFT didn't. The potential was trained on r²SCAN, and has no notion of charge.", "The limiting hop is that of DFT's path, and needn't be the one that sets the potential's own barrier.", "An element's sites are numbered in the order in which the structure lists them.", "Fixed settings of the search for hops, unless a run says otherwise: BFGS relaxes the defect's forms to 0.015 eV/Å or for 150 steps, whichever comes first. A band starts with 5 to 9 images between its ends, and has springs of 1 eV/Å² and the improved tangent. FIRE moves it to 0.3 eV/Å or for 25 steps, and then, with its top image climbing and looser limits for the others, to 0.04 eV/Å or for 80 steps. A band that passes a resting place is split there. A top image that hasn't settled is then moved on its own, by BFGS. A hop is given up if its ends relax to other places, if over 0.12 eV/Å is left on its top image, or if an atom jumps over 2.2 Å between images. In a larger cell BFGS relaxes each form and saddle to 0.01 eV/Å or for 110 steps, with a saddle kept from moving along its band. Any band still running 120 minutes into the search is stopped, and so is any relaxation at 180 minutes.", "Fixed settings of DFT's correction of a hop: it takes up to 10 quasi-Newton steps, which start from the potential's force constants and move no atom over 0.2 Å. They end once the next is predicted to change the energy by under 0.02 eV, or 0.06 after the last that is allowed, and that change is added. A saddle whose first forces reach 0.15 eV/Å (rms) is also tested by a step off it.", "The values leave out spin–orbit coupling.", "The remaining notes are on the crystal's structure and ground state.", "In a wide-gap oxide of Ti, V, Nb, Ta, Mo or W, the gap in r²SCAN is typically 0 to 15% below the measured edge of absorption, by our tests."], "caution": "Some of these results are doubtful; see the notes after them.", "structure": {"cell": {"a": 4.685, "b": 5.687, "c": 4.923, "beta": 90.5}, "sites": [["Mg", "2e", 0, 0.1712, 0.25], ["W", "2f", 0.5, 0.6827, 0.25], ["O", "4g", 0.243, 0.1229, 0.5995], ["O", "4g", 0.284, 0.3925, 0.0634]], "relaxed_in": "r²SCAN", "starting_structure": "a measured one from the Crystallography Open Database"}, "values": {"barrier_in_all_three_directions_eV": 2.72, "hops_calculated_in_DFT": [{"between": "O1 and O1", "length_Å": 2.83, "direction": "along ⟨012⟩", "saddle_above_the_lowest_form_eV": 2.41}, {"between": "O1 and O1", "length_Å": 2.96, "saddle_above_the_lowest_form_eV": 2.5}, {"between": "O2 and O1", "length_Å": 2.94, "saddle_above_the_lowest_form_eV": 2.6}, {"between": "O2 and O2", "length_Å": 2.99, "saddle_above_the_lowest_form_eV": 2.72}, {"between": "O1 and O1", "length_Å": 2.73, "direction": "in the ac plane", "saddle_above_the_lowest_form_eV": 2.78}, {"between": "O2 and O1", "length_Å": 3.01, "saddle_above_the_lowest_form_eV": 3.04}, {"between": "O1 and O1", "length_Å": 2.84, "saddle_above_the_lowest_form_eV": 4.89}], "energy_above_the_lowest_form_eV": {"O2": 0.0, "O1": 0.29}, "neighbours_of_the_moving_ion": {"at_the_limiting_saddle": "2 Mg at 2.02 Å and 4 W at 2.89 to 2.99 Å", "nearest_other_atom_there": "O at 2.67 Å", "nearest_Mg_there_had_they_not_moved": "2.24 Å", "nearest_Mg_when_it_is_on_its_lattice_site": "1 at 2.05 Å"}, "by_the_learned_potential_alone": {"barrier_in_all_three_directions_without_size_correction_eV": 2.41, "energies_along_the_limiting_hop_without_size_correction_eV": [0.0, 0.61, 2.08, 2.88, 1.88, 0.55, 0.04], "limiting_hop_bows_by_Å": 0.2}}, "ground_state": {"method": "r²SCAN", "program": "dft", "energy_above_hull_meV_per_atom": 0, "magnetic_order": "none"}, "notes_on_the_results": {"notes": ["As the potential relaxes it in this supercell, without DFT, the vacancy is lowest at O2. It is 0.20 eV higher at O1.", "The barrier isn't corrected for the strain between the defect and its periodic copies, which is often worth 0.1 eV. The potential's correction, from a cell of 288 atoms (15.0 Å), wasn't applied, since the potential is too far from r²SCAN here. By a sum over point charges, the charge's interaction with its copies makes the barrier too high by about 1.0 eV divided by the static permittivity, which wasn't calculated.", "On the potential's vacancy and saddle, r²SCAN found forces of 0.93 eV/Å (rms). Relaxing them in r²SCAN moved atoms by up to 0.26 Å. That took 4 steps for the vacancy and 2 steps for the saddle.", "The easiest path, which crosses the crystal along c, takes 1.26 eV, by a calculation that rests partly on structures which only the potential relaxed.", "The saddle that limits the potential's easiest path in the larger cell lies there at 1.17 eV, against 1.37 eV in the supercell, so the cell's size may matter more than usual.", "In the supercell the potential has 1.37 eV for the saddle that limits its own easiest path, and on the same structures, with no atom moved, a second potential, PET-OMat, has 1.17 eV.", "The search follows a limited number of forms and hops, and can miss a lower path. Of 21 candidate hops, 15 were followed to a saddle.", "The remaining notes are on the crystal's structure and ground state.", "Only estimates put some other structures of this formula higher, so one may still be lower. They rest partly on a stored DFT result in the DFT code's r²SCAN, and partly on a structure that a learned potential relaxed, and DFT didn't."]}, "run_times": {"this_property": ["The learned potential PET-MAD, relaxations and nudged elastic bands for a vacancy's hops (47 atoms, at least 15 paths, minima and saddles relaxed again with 287 atoms): 16 min on 16 vCPUs (AMD EPYC).", "The learned potential PET-MAD, finite-difference Hessian to precondition DFT's steps, 9 runs (47 atoms): 39 to 57 s each on 4 vCPUs (AMD EPYC), summing to 7.3 min.", "r²SCAN single point, 47 runs (47 atoms, 1 k-point, charged cell): 11 to 74 s each on 4 vCPUs, summing to 20 min.", "Together these used 5.9 vCPU-hours."]}}